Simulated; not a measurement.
{"formula": "Hf2Ge", "space_group": "I4/mcm", "property": "Bader charges", "method": {"name": "r²SCAN, with Bader's analysis of the density", "program": "our DFT code", "known_error": "In our tests on over 100 crystals, our DFT code's and VASP's mean charges of an element differed by 0.01 e in the median, and by about 0.3 e at most, in perchlorates, where our DFT code's match a calculation with all the electrons."}, "notes": ["A Bader charge is not an oxidation state: in a salt it's usually smaller, and in an alloy it also counts how the atoms share the space.", "Our own script averages the atoms' charges, and gives any maximum of the density on a bond between two like atoms of a non-metal or metalloid to those atoms.", "Electrons between the atoms, as in an electride, count as an atom's unless the density has a maximum there.", "The values leave out spin–orbit coupling."], "caution": "The crystal's structure or ground state is in some doubt; see the notes after the results.", "structure": {"cell": {"a": 6.606, "c": 5.278}, "sites": [["Hf", "8h", 0.1552, 0.6552, 0], ["Ge", "4a", 0, 0, 0.25]], "relaxed_in": "r²SCAN", "starting_structure": "a calculated one from the Materials Project"}, "values": {"mean_charges_e": {"Hf": 0.8, "Ge": -1.6}, "mean_basin_volumes_Å3": {"Hf": 18.2, "Ge": 21.2}}, "ground_state": {"method": "r²SCAN", "program": "our DFT code", "energy_above_hull_meV_per_atom": 0, "magnetic_order": "none"}, "notes_on_the_results": {"notes": ["The remaining notes are on the crystal's structure and ground state.", "Learned potentials relaxed some other structures of this formula and put them higher, and DFT didn't calculate them, so one may still be lower."]}, "run_times": {"this_property": ["Our DFT code, r²SCAN single point with Bader charges (6 atoms, 768 k-points): 14 s on 4 vCPUs (AMD EPYC)."]}}